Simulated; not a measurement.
{"series": "Ions by the loss of Br from MoCl2Brₙ, in the gas", "what_changes": "the number of Br ligands, n", "about": "These values are gathered from the members' own records, and the series may have further members that aren't given here. A pair of members is compared in the methods that have both. The methods disagree on it if two put it in opposite orders, each by more than any stated margin, and it's otherwise too close to tell if one is within that margin. Signs are counted likewise. A percentage is null where the mean size is within the margin. Agreement between methods doesn't show that they're right.", "quantities": [{"quantity": "the threshold at 0 K of dissociative attachment, with the electron on what is lost, in eV", "methods_and_checks": ["A threshold is the least energy that an electron has to bring for the parts at rest, with no barrier or resonance calculated, and a negative one means that the step gives out energy. Single points in PySCF, in a triple-zeta basis with diffuse functions (quadruple zeta for CCSD(T)), on ωB97X-D3(BJ) structures, with a shared spin–orbit shift and, unless the value is vertical, zero-point energy. A member may never have been made. Each ion has the lowest form that any start reached. Other isomers weren't searched for, and may lie lower. Thresholds of attachment aren't checked against measurements."], "members": [{"member": "e⁻ + MoCl2Br → MoCl2 + Br⁻", "ωB97M-V": 0.0, "PBE0-D3(BJ)": 0.09, "r²SCAN-D4": 0.13, "B2GP-PLYP-D3(BJ)": 0.19, "CCSD(T)": 0.05}, {"member": "e⁻ + MoCl2Br2 → MoCl2Br + Br⁻", "ωB97M-V": -0.6, "PBE0-D3(BJ)": -0.4, "r²SCAN-D4": -0.23, "B2GP-PLYP-D3(BJ)": -0.24, "CCSD(T)": -0.49}, {"member": "e⁻ + MoCl2Br3 → MoCl2Br2 + Br⁻", "ωB97M-V": -2.26, "PBE0-D3(BJ)": -2.0, "r²SCAN-D4": -1.89, "B2GP-PLYP-D3(BJ)": -1.72, "CCSD(T)": -2.0}], "agreement": {"margin": 0.05, "all methods": {"on_each_member's_sign": {"agree": 2, "disagree": 0, "too_close_to_tell": 1}, "on_each_pair's_order": {"agree": 3, "disagree": 0}}, "PBE0-D3(BJ) against ωB97M-V": {"on_each_member's_sign": {"agree": 2, "disagree": 0, "too_close_to_tell": 1}, "on_each_pair's_order": {"agree": 3, "disagree": 0}, "mean_difference": 0.183, "mean_absolute_difference_as_percent_of_the_mean_size": 19.2, "mean_absolute_difference_in_changes_between_members_as_percent_of_their_mean_size": 7.5}, "r²SCAN-D4 against ωB97M-V": {"on_each_member's_sign": {"agree": 2, "disagree": 0, "too_close_to_tell": 1}, "on_each_pair's_order": {"agree": 3, "disagree": 0}, "mean_difference": 0.29, "mean_absolute_difference_as_percent_of_the_mean_size": 30.4, "mean_absolute_difference_in_changes_between_members_as_percent_of_their_mean_size": 10.6}, "B2GP-PLYP-D3(BJ) against ωB97M-V": {"on_each_member's_sign": {"agree": 2, "disagree": 0, "too_close_to_tell": 1}, "on_each_pair's_order": {"agree": 3, "disagree": 0}, "mean_difference": 0.363, "mean_absolute_difference_as_percent_of_the_mean_size": 38.1, "mean_absolute_difference_in_changes_between_members_as_percent_of_their_mean_size": 15.5}, "CCSD(T) against ωB97M-V": {"on_each_member's_sign": {"agree": 2, "disagree": 0, "too_close_to_tell": 1}, "on_each_pair's_order": {"agree": 3, "disagree": 0}, "mean_difference": 0.14, "mean_absolute_difference_as_percent_of_the_mean_size": 14.7, "mean_absolute_difference_in_changes_between_members_as_percent_of_their_mean_size": 9.3}}}, {"quantity": "the threshold at 0 K of dissociative ionisation, in eV", "methods_and_checks": ["A threshold is the least energy that an electron has to bring for the parts at rest, with no barrier or resonance calculated, and a negative one means that the step gives out energy. Single points in PySCF, in a triple-zeta basis with diffuse functions (quadruple zeta for CCSD(T)), on ωB97X-D3(BJ) structures, with a shared spin–orbit shift and, unless the value is vertical, zero-point energy. A member may never have been made. Each ion has the lowest form that any start reached. Other isomers weren't searched for, and may lie lower. The check that follows covers only the members that are marked as within it. On 16 measured thresholds of dissociative ionisation (of halomethanes, three hydrides and three carbonyls), ωB97M-V is off by a mean of 0.25 eV (2.1%), which passes the limit of 3% that was set beforehand, as do its trends."], "members": [{"member": "e⁻ + MoCl2Br → MoCl2⁺ + Br + 2 e⁻", "ωB97M-V": 11.92, "PBE0-D3(BJ)": 11.99, "r²SCAN-D4": 11.98, "B2GP-PLYP-D3(BJ)": 11.98, "CCSD(T)": 11.93}, {"member": "e⁻ + MoCl2Br2 → MoCl2Br⁺ + Br + 2 e⁻", "ωB97M-V": 11.63, "PBE0-D3(BJ)": 11.72, "r²SCAN-D4": 11.75, "B2GP-PLYP-D3(BJ)": 11.71, "CCSD(T)": 11.62}, {"member": "e⁻ + MoCl2Br3 → MoCl2Br2⁺ + Br + 2 e⁻", "ωB97M-V": 9.76, "PBE0-D3(BJ)": 9.84, "r²SCAN-D4": 9.84, "B2GP-PLYP-D3(BJ)": 9.84, "CCSD(T)": 9.82}], "agreement": {"margin": 0.05, "all methods": {"on_each_member's_sign": {"agree": 3, "disagree": 0}, "on_each_pair's_order": {"agree": 3, "disagree": 0}}, "PBE0-D3(BJ) against ωB97M-V": {"on_each_member's_sign": {"agree": 3, "disagree": 0}, "on_each_pair's_order": {"agree": 3, "disagree": 0}, "mean_difference": 0.08, "mean_absolute_difference_as_percent_of_the_mean_size": 0.7, "mean_absolute_difference_in_changes_between_members_as_percent_of_their_mean_size": 0.9}, "r²SCAN-D4 against ωB97M-V": {"on_each_member's_sign": {"agree": 3, "disagree": 0}, "on_each_pair's_order": {"agree": 3, "disagree": 0}, "mean_difference": 0.0867, "mean_absolute_difference_as_percent_of_the_mean_size": 0.8, "mean_absolute_difference_in_changes_between_members_as_percent_of_their_mean_size": 2.8}, "B2GP-PLYP-D3(BJ) against ωB97M-V": {"on_each_member's_sign": {"agree": 3, "disagree": 0}, "on_each_pair's_order": {"agree": 3, "disagree": 0}, "mean_difference": 0.0733, "mean_absolute_difference_as_percent_of_the_mean_size": 0.7, "mean_absolute_difference_in_changes_between_members_as_percent_of_their_mean_size": 0.9}, "CCSD(T) against ωB97M-V": {"on_each_member's_sign": {"agree": 3, "disagree": 0}, "on_each_pair's_order": {"agree": 3, "disagree": 0}, "mean_difference": 0.02, "mean_absolute_difference_as_percent_of_the_mean_size": 0.2, "mean_absolute_difference_in_changes_between_members_as_percent_of_their_mean_size": 3.2}}}, {"quantity": "the threshold at 0 K of dissociative attachment, with the electron on what remains, in eV", "methods_and_checks": ["A threshold is the least energy that an electron has to bring for the parts at rest, with no barrier or resonance calculated, and a negative one means that the step gives out energy. Single points in PySCF, in a triple-zeta basis with diffuse functions (quadruple zeta for CCSD(T)), on ωB97X-D3(BJ) structures, with a shared spin–orbit shift and, unless the value is vertical, zero-point energy. A member may never have been made. Each ion has the lowest form that any start reached. Other isomers weren't searched for, and may lie lower. Thresholds of attachment aren't checked against measurements."], "members": [{"member": "e⁻ + MoCl2Br → MoCl2⁻ + Br", "ωB97M-V": 0.87, "PBE0-D3(BJ)": 0.97, "r²SCAN-D4": 1.12, "B2GP-PLYP-D3(BJ)": 1.06, "CCSD(T)": 0.86}, {"member": "e⁻ + MoCl2Br2 → MoCl2Br⁻ + Br", "note": "CCSD(T) is unsure, since its triples move it by 0.63 eV for this value.", "ωB97M-V": 0.01, "PBE0-D3(BJ)": 0.38, "r²SCAN-D4": 0.71, "B2GP-PLYP-D3(BJ)": 0.53, "CCSD(T)": 0.19}, {"member": "e⁻ + MoCl2Br3 → MoCl2Br2⁻ + Br", "note": "ωB97M-V is 0.41 eV from CCSD(T) for this value, so the main value is unsure. CCSD(T) is unsure, since its triples move it by 0.90 eV for this value.", "ωB97M-V": -2.04, "PBE0-D3(BJ)": -1.51, "r²SCAN-D4": -1.16, "B2GP-PLYP-D3(BJ)": -1.16, "CCSD(T)": -1.63}], "agreement": {"margin": 0.05, "all methods": {"on_each_member's_sign": {"agree": 2, "disagree": 0, "too_close_to_tell": 1}, "on_each_pair's_order": {"agree": 3, "disagree": 0}}, "PBE0-D3(BJ) against ωB97M-V": {"on_each_member's_sign": {"agree": 2, "disagree": 0, "too_close_to_tell": 1}, "on_each_pair's_order": {"agree": 3, "disagree": 0}, "mean_difference": 0.333, "mean_absolute_difference_as_percent_of_the_mean_size": 34.2, "mean_absolute_difference_in_changes_between_members_as_percent_of_their_mean_size": 14.8}, "r²SCAN-D4 against ωB97M-V": {"on_each_member's_sign": {"agree": 2, "disagree": 0, "too_close_to_tell": 1}, "on_each_pair's_order": {"agree": 3, "disagree": 0}, "mean_difference": 0.61, "mean_absolute_difference_as_percent_of_the_mean_size": 62.7, "mean_absolute_difference_in_changes_between_members_as_percent_of_their_mean_size": 21.6}, "B2GP-PLYP-D3(BJ) against ωB97M-V": {"on_each_member's_sign": {"agree": 2, "disagree": 0, "too_close_to_tell": 1}, "on_each_pair's_order": {"agree": 3, "disagree": 0}, "mean_difference": 0.53, "mean_absolute_difference_as_percent_of_the_mean_size": 54.5, "mean_absolute_difference_in_changes_between_members_as_percent_of_their_mean_size": 23.7}, "CCSD(T) against ωB97M-V": {"on_each_member's_sign": {"agree": 2, "disagree": 0, "too_close_to_tell": 1}, "on_each_pair's_order": {"agree": 3, "disagree": 0}, "mean_difference": 0.193, "mean_absolute_difference_as_percent_of_the_mean_size": 20.5, "mean_absolute_difference_in_changes_between_members_as_percent_of_their_mean_size": 14.4}}}]}